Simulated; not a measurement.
{"formula": "VNi4Pt3", "space_group": "I4/mmm", "property": "orbital make-up of the electronic states", "method": {"name": "r²SCAN, with Löwdin's projections of the states", "program": "our DFT code", "known_error": "In our tests on 61 crystals, our DFT code and VASP agreed within 0.05 eV on a centre and 1 point on a share nine times in ten, but another choice of orbitals often changes a share by 10 to 60% of itself, and typically moves a centre by 0.1 eV, or by 0.3 for an early metal's d and 0.7 for a metal's p."}, "notes": ["Our DFT code projects the states on free atoms' orbitals, made orthogonal by Löwdin's method, and our own script averages over energy, so counts and shares are approximate.", "A shell's centre is the mean energy of the middle 80% of its filled states, over all its element's atoms, and its marks are the means around their 10% and 90% points. Its count includes its share of the bonds, so a formally empty shell has one too.", "Energies are from the Fermi level, and states are counted down to −12 eV, or −17 for V 3d. A shell may have gaps between its marks, so its centre is a mean and needn't be a level. Weight in a distant band can pull a mark far out, and the centre too.", "Densities of states are of both spins, and are converged to about 5%, except beside narrow peaks and in dips. Those at the Fermi level are averaged over about 0.1 eV, so beside a steep edge they take in its tail.", "The rest of the states lies in shells that aren't named, such as most elements' outer s, or in no orbital, as between the atoms. Most metals' empty p shells aren't projected on, so their neighbours' counts and shares take in part of that weight.", "These states are calculated without spin–orbit coupling, which would split Pt 5d.", "The remaining notes are on the crystal's structure and ground state.", "r²SCAN can give a metal moments that are too large, or that the real one lacks, and can choose the wrong order."], "caution": "The crystal's structure or ground state is in some doubt; see the notes after the results.", "values": {"filled_shells": {"V 3d": {"electrons_per_atom": 3.8, "centre_eV": -2.64, "lower_mark_eV": -5.5, "upper_mark_eV": -0.6}, "Ni 3d": {"electrons_per_atom": 8.8, "centre_eV": -1.99, "lower_mark_eV": -4.2, "upper_mark_eV": -0.6}, "Pt 5d": {"electrons_per_atom": 9.0, "centre_eV": -3.99, "lower_mark_eV": -6.1, "upper_mark_eV": -1.0}}, "states_at_the_fermi_level_per_eV_per_atom": 0.78, "mean_states_per_eV_per_atom_in_ranges_from_the_fermi_level": {"−1.5 to 0 eV": 1.5, "−0.3 to 0 eV": 0.73, "0 to 0.3 eV": 1.08, "0 to 1.5 eV": 0.92}, "shares_at_the_fermi_level_percent": {"Ni 3d": 45, "V 3d": 23, "Pt 5d": 22, "the rest": 10}, "states_at_the_fermi_level_per_eV_per_atom_of_its_element": {"V 3d": 1.44, "Ni 3d": 0.69, "Pt 5d": 0.46}}, "structure": {"cell": {"a": 3.772, "c": 14.199}, "sites": [["V", "2a", 0, 0, 0], ["Ni", "8g", 0, 0.5, 0.1208], ["Pt", "2b", 0, 0, 0.5], ["Pt", "4e", 0, 0, 0.2522]], "relaxed_in": "r²SCAN", "starting_structure": "a calculated one from the Alexandria database"}, "ground_state": {"method": "r²SCAN", "program": "our DFT code", "energy_above_hull_meV_per_atom": 72, "magnetic_order": "ferrimagnetic", "kind_of_order_is_decided_in_this_method": false}, "notes_on_the_results": {"notes": ["Within 1.5 eV of the Fermi level the density of states, per eV and atom and averaged over about 0.1 eV, is highest (2.28) at the lower end of that range. Within 1.5 eV of the Fermi level it is lowest (0.40) at the upper end of that range.", "The remaining notes are on the crystal's structure and ground state.", "The magnetic order is undecided, since the lowest states are too close to rank with confidence."]}, "run_times": {"this_property": ["Our DFT code, r²SCAN single point with density of states (8 atoms, 10×10×10 k-mesh, 18×18×18 k-mesh for the density of states, spin-polarised): 61 s on 16 vCPUs (AMD EPYC)."]}}